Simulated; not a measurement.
{"material": "amorphous SiO₂/largely crystalline HfO₂ with an oxide layer of 75% Tl and 25% La", "family": "dipole layers between amorphous silica and largely crystalline hafnia", "design": {"dopant": "Tl", "codopant": "La", "share": 25}, "added_cations_1e14_per_cm2": {"La": 1.81, "Tl": 5.44}, "method": "Learned potentials made this structure. NEP89 quenched the two films, and PET-MAD relaxed them, and then, with every mass set to 25 u, melted the middle of the stack at 5000 K, held it at 3200 K for 4.5 ps, cooled it to 1400 K in 9 ps and then to 100 K, and relaxed it. r²SCAN at 500 eV (PAW, Γ point, dipole correction) then relaxed it for up to 12 steps, towards 0.12 eV/Å. Atoms tagged 0 stayed where the potentials put them, and those tagged 2 moved as one body. The undoped stacks' and crystalline oxides' values were calculated beforehand in the DFT code, with the same PAW files. A threshold shift is the vacuum step of a blank, which is the same stack with a layer of HfO₂, less this stack's.", "check_against_measurements": "This method missed its check: for six elements, differences between mean shifts were 0.32 V off, where 0.25 was allowed and predicting no change gives 0.44. That supports a large change's direction, and not its size. The other quantities are unchecked. No measured shift was compared for Tl.", "limits": "There is no silicon channel, gate metal or fixed charge, and the layer was put at the interface by hand. The potentials have no explicit long-range electrostatics. PET-MAD's energies favour large dipoles more than r²SCAN's do, so it probably exaggerates differences between layers. The slab's free faces can set its gap. The melt's height is fixed by an assumed volume for each oxide, which the added thickness mostly repeats.", "note": "This is one small glass. Its step scatters from glass to glass by 0.6 to 1.2 V, depending on the layer, so only the mean of many is a prediction. A state's shares are as the DFT code divides it among the atoms, and another division would give other shares.", "zero_of_the_shifts": "The blank only adds HfO₂ to HfO₂, which should shift nothing, yet its vacuum step lies 0.26 ± 0.05 V from that of the stack with no layer, for an unknown cause. So the zero of these shifts is unsure by about that much, and those from the blank were mostly more negative than the measured ones.", "threshold_shift_of_all_cells_V": {"mean": -1.09, "standard_error": 0.087, "cells": 125, "mean_from_the_stack_with_no_layer": -0.82}, "r2SCAN": {"vacuum_step_hafnia_less_silica_eV": -0.914, "slab_gap_eV": 3.233, "highest_filled_state_shares": {"Si": 0.0, "O": 0.58, "Hf": 0.04, "Tl": 0.37, "La": 0.01}, "lowest_empty_state_shares": {"Si": 0.01, "O": 0.32, "Hf": 0.03, "Tl": 0.59, "La": 0.05}, "threshold_shift_V": -1.178, "largest_force_left_eV_per_angstrom": 0.096, "dopants": {"La": {"effective_coordination_number": 5.29, "oxygen_bond_angstrom": 2.39, "share_of_its_oxygens_on_Si": 0.18, "share_of_its_oxygens_on_Hf": 0.91}, "Tl": {"effective_coordination_number": 3.44, "oxygen_bond_angstrom": 2.661, "share_of_its_oxygens_on_Si": 0.42, "share_of_its_oxygens_on_Hf": 0.63}}, "Si_O_Si_bridges": 46, "oxygens_on_one_Si": 5, "O_O_bonds": 0}, "structure_from_the_learned_potentials": {"cell_angstrom": [10.5, 10.5, 29.0], "elements": "Si O Si Si Si O O O O Si O O Si O O O O O Si O O Si O O Si Si O Si O Si O O O O Si O O Si O Si O O O Si Si O Si Si Si O Si O O O Si O O O O O O O O Si O O O O O Si O O O Hf Hf Hf Hf Hf Hf O Hf O Hf O O O O O Hf Hf O O O O Hf O O O Hf O O O O O Hf O O O O Hf Hf Hf Hf O O O O O O O O Hf O Hf O O O Hf O O O O Hf O O O O Hf O Hf O O Hf O Tl O O Tl La La O O Tl Tl O Tl O Tl", "tags": "11110110001110111110001100100110001001000111100100111100011001000011011112122121111121212221122221111212121121221211221111211221112211222222122211111111111111", "positions_angstrom": [[0.269, 8.554, 10.888], [10.101, 9.949, 11.478], [6.689, 7.635, 11.965], [2.235, 7.301, 9.471], [8.864, 7.868, 6.256], [10.34, 2.032, 11.721], [1.65, 6.171, 10.467], [5.533, 2.681, 6.594], [7.373, 4.471, 5.954], [2.384, 2.802, 8.809], [4.79, 5.843, 14.568], [9.238, 3.873, 10.209], [5.571, 4.632, 11.589], [10.433, 10.126, 8.485], [4.375, 10.046, 10.429], [8.865, 1.152, 9.727], [9.716, 7.928, 9.826], [3.369, 1.798, 9.635], [8.248, 7.468, 9.35], [9.747, 3.645, 5.305], [7.304, 3.575, 8.398], [9.928, 2.061, 5.685], [6.259, 6.031, 12.052], [0.282, 7.509, 12.129], [4.35, 5.27, 8.714], [6.373, 3.944, 7.104], [1.813, 8.692, 10.376], [0.784, 9.171, 7.473], [3.167, 4.187, 8.595], [3.592, 5.218, 13.652], [0.691, 4.462, 11.951], [6.188, 0.344, 5.575], [8.029, 0.079, 7.42], [1.421, 7.861, 8.158], [0.125, 3.434, 10.882], [2.064, 2.247, 7.346], [4.922, 0.519, 7.928], [6.474, 1.706, 11.602], [10.311, 8.581, 6.336], [8.949, 4.845, 6.087], [3.718, 6.763, 8.793], [2.672, 6.27, 12.841], [7.707, 7.817, 13.199], [8.515, 4.514, 8.934], [4.663, 0.826, 9.483], [1.906, 10.106, 6.789], [2.13, 1.106, 6.213], [9.323, 0.848, 11.237], [5.07, 1.144, 6.428], [5.334, 5.141, 7.445], [4.555, 9.943, 12.06], [5.396, 8.572, 12.316], [6.023, 1.518, 10.058], [7.932, 5.898, 9.494], [7.746, 10.481, 5.815], [3.649, 1.097, 5.629], [9.071, 6.394, 5.581], [5.165, 4.828, 10.052], [6.53, 3.319, 11.858], [9.815, 1.931, 7.314], [0.899, 1.515, 5.214], [5.403, 0.841, 12.475], [9.45, 4.824, 7.644], [9.256, 0.728, 8.253], [8.181, 7.773, 7.741], [7.981, 8.925, 5.375], [4.27, 4.257, 12.514], [7.924, 1.056, 12.033], [8.751, 1.072, 5.098], [1.123, 6.056, 12.284], [7.201, 8.082, 10.458], [1.075, 2.996, 9.679], [3.562, 8.72, 18.43], [7.067, 9.202, 23.473], [5.242, 7.504, 18.611], [8.817, 6.617, 22.374], [5.314, 1.366, 22.372], [3.794, 4.668, 19.698], [5.314, 6.615, 22.375], [7.963, 8.536, 16.72], [7.175, 5.024, 19.827], [8.85, 1.091, 20.343], [3.706, 5.592, 16.422], [5.112, 7.119, 16.632], [1.813, 10.496, 23.843], [8.891, 3.971, 19.455], [0.07, 5.209, 21.895], [9.058, 6.227, 16.198], [0.066, 9.204, 23.474], [1.814, 6.616, 22.379], [0.062, 10.458, 21.89], [1.811, 1.132, 20.17], [7.435, 0.77, 17.83], [3.563, 10.453, 21.888], [0.066, 3.952, 23.476], [7.066, 2.479, 22.084], [1.813, 2.802, 23.9], [1.621, 6.491, 20.272], [8.972, 7.375, 18.167], [10.404, 0.87, 18.061], [8.915, 6.459, 20.191], [8.817, 8.053, 23.901], [0.18, 6.088, 18.17], [5.314, 10.494, 23.844], [7.097, 0.154, 19.738], [0.066, 7.734, 22.084], [1.628, 9.151, 19.872], [5.603, 3.837, 19.523], [8.813, 10.495, 23.849], [3.462, 10.42, 19.666], [8.816, 1.366, 22.374], [3.566, 9.202, 23.472], [10.486, 10.345, 19.787], [1.815, 8.056, 23.902], [5.257, 0.995, 20.222], [0.119, 8.623, 17.674], [7.067, 10.452, 21.888], [3.564, 7.728, 22.087], [5.968, 9.066, 19.45], [7.091, 6.34, 18.278], [2.046, 6.72, 16.414], [8.992, 10.286, 17.011], [0.065, 2.486, 22.081], [0.411, 5.574, 15.805], [3.682, 3.936, 17.581], [7.066, 7.729, 22.085], [8.812, 5.244, 23.846], [1.78, 7.619, 18.566], [8.766, 9.23, 19.268], [3.507, 6.232, 18.487], [5.315, 2.802, 23.898], [3.562, 5.201, 21.892], [0.128, 5.002, 19.862], [5.314, 6.284, 20.27], [7.063, 5.203, 21.89], [3.564, 2.479, 22.085], [5.313, 5.243, 23.848], [3.564, 3.95, 23.476], [8.817, 2.803, 23.901], [1.812, 1.368, 22.37], [1.835, 3.908, 19.626], [5.316, 8.053, 23.899], [7.066, 3.95, 23.474], [1.815, 5.245, 23.855], [9.211, 2.706, 14.234], [0.322, 3.704, 16.38], [3.252, 10.003, 12.973], [10.015, 8.639, 14.227], [1.712, 2.384, 17.816], [7.034, 6.914, 15.266], [3.443, 0.902, 17.948], [2.751, 4.506, 14.863], [8.38, 3.212, 17.226], [5.256, 1.932, 16.784], [0.406, 5.885, 13.885], [3.207, 9.086, 15.338], [9.267, 0.624, 15.325], [2.45, 1.782, 13.219]]}, "structure_after_r2SCAN": {"cell_angstrom": [10.5, 10.5, 29.0], "elements": "Si O Si Si Si O O O O Si O O Si O O O O O Si O O Si O O Si Si O Si O Si O O O O Si O O Si O Si O O O Si Si O Si Si Si O Si O O O Si O O O O O O O O Si O O O O O Si O O O Hf Hf Hf Hf Hf Hf O Hf O Hf O O O O O Hf Hf O O O O Hf O O O Hf O O O O O Hf O O O O Hf Hf Hf Hf O O O O O O O O Hf O Hf O O O Hf O O O O Hf O O O O Hf O Hf O O Hf O Tl O O Tl La La O O Tl Tl O Tl O Tl", "tags": "11110110001110111110001100100110001001000111100100111100011001000011011112122121111121212221122221111212121121221211221111211221112211222222122211111111111111", "positions_angstrom": [[0.291, 8.599, 10.863], [10.127, 10.005, 11.441], [6.734, 7.715, 11.916], [2.248, 7.322, 9.464], [8.864, 7.868, 6.256], [10.331, 2.092, 11.743], [1.65, 6.204, 10.453], [5.533, 2.681, 6.594], [7.373, 4.471, 5.954], [2.384, 2.802, 8.809], [4.853, 6.151, 14.525], [9.247, 3.886, 10.197], [5.632, 4.705, 11.589], [10.433, 10.126, 8.485], [4.414, 10.055, 10.418], [8.881, 1.184, 9.719], [9.723, 7.946, 9.827], [3.367, 1.796, 9.638], [8.258, 7.487, 9.344], [9.747, 3.645, 5.305], [7.304, 3.575, 8.398], [9.928, 2.061, 5.685], [6.34, 6.108, 11.99], [0.329, 7.585, 12.114], [4.35, 5.27, 8.714], [6.373, 3.944, 7.104], [1.837, 8.729, 10.341], [0.784, 9.171, 7.473], [3.167, 4.187, 8.595], [3.686, 5.395, 13.662], [0.682, 4.533, 11.944], [6.188, 0.344, 5.575], [8.029, 0.079, 7.42], [1.421, 7.861, 8.158], [0.133, 3.483, 10.89], [2.064, 2.247, 7.346], [4.922, 0.519, 7.928], [6.484, 1.754, 11.583], [10.311, 8.581, 6.336], [8.949, 4.845, 6.087], [3.718, 6.763, 8.793], [2.729, 6.332, 12.763], [7.794, 7.957, 13.097], [8.51, 4.526, 8.934], [4.677, 0.84, 9.481], [1.906, 10.106, 6.789], [2.13, 1.106, 6.213], [9.332, 0.902, 11.238], [5.07, 1.144, 6.428], [5.334, 5.141, 7.445], [4.569, 9.975, 12.053], [5.436, 8.626, 12.321], [6.024, 1.562, 10.041], [7.943, 5.915, 9.498], [7.746, 10.481, 5.815], [3.649, 1.097, 5.629], [9.071, 6.394, 5.581], [5.156, 4.841, 10.062], [6.571, 3.367, 11.824], [9.815, 1.931, 7.314], [0.899, 1.515, 5.214], [5.4, 0.9, 12.455], [9.45, 4.824, 7.644], [9.256, 0.728, 8.253], [8.181, 7.773, 7.741], [7.981, 8.925, 5.375], [4.394, 4.366, 12.603], [7.923, 1.089, 12.016], [8.751, 1.072, 5.098], [1.158, 6.129, 12.27], [7.19, 8.148, 10.39], [1.091, 3.009, 9.702], [3.576, 9.231, 18.382], [7.084, 9.754, 23.38], [5.259, 8.033, 18.5], [8.834, 7.17, 22.281], [5.332, 1.918, 22.278], [3.804, 5.214, 19.636], [5.332, 7.168, 22.282], [7.967, 9.04, 16.622], [7.174, 5.57, 19.742], [8.861, 1.645, 20.239], [3.732, 6.038, 16.36], [5.042, 7.688, 16.498], [1.831, 11.049, 23.75], [8.889, 4.526, 19.37], [0.087, 5.761, 21.802], [9.036, 6.682, 16.134], [0.083, 9.757, 23.381], [1.832, 7.168, 22.286], [0.079, 11.011, 21.797], [1.839, 1.671, 20.065], [7.466, 1.287, 17.705], [3.581, 11.006, 21.794], [0.083, 4.505, 23.383], [7.084, 3.031, 21.991], [1.83, 3.355, 23.806], [1.635, 7.031, 20.179], [8.978, 7.901, 18.078], [10.449, 1.366, 17.929], [8.911, 7.012, 20.092], [8.834, 8.606, 23.808], [0.192, 6.613, 18.088], [5.332, 11.047, 23.751], [7.113, 0.698, 19.623], [0.084, 8.287, 21.991], [1.596, 9.684, 19.735], [5.616, 4.378, 19.533], [8.831, 11.047, 23.755], [3.482, 10.945, 19.573], [8.834, 1.919, 22.28], [3.583, 9.754, 23.379], [10.494, 10.927, 19.701], [1.832, 8.608, 23.809], [5.275, 1.51, 20.12], [0.12, 9.094, 17.478], [7.085, 11.004, 21.795], [3.582, 8.281, 21.993], [6.032, 9.582, 19.311], [7.074, 6.855, 18.145], [2.058, 7.139, 16.287], [9.03, 10.775, 16.892], [0.082, 3.039, 21.988], [0.378, 6.007, 15.797], [3.758, 4.43, 17.581], [7.084, 8.281, 21.992], [8.83, 5.797, 23.752], [1.78, 8.134, 18.471], [8.823, 9.777, 19.146], [3.517, 6.752, 18.385], [5.333, 3.355, 23.805], [3.579, 5.754, 21.799], [0.135, 5.532, 19.781], [5.326, 6.85, 20.174], [7.08, 5.755, 21.797], [3.582, 3.032, 21.991], [5.331, 5.796, 23.755], [3.581, 4.503, 23.382], [8.834, 3.356, 23.808], [1.83, 1.92, 22.277], [1.834, 4.452, 19.549], [5.333, 8.606, 23.806], [7.083, 4.503, 23.38], [1.832, 5.798, 23.762], [9.109, 3.091, 14.094], [0.269, 4.172, 16.424], [3.253, 10.056, 12.935], [10.096, 8.953, 14.133], [1.761, 2.895, 17.763], [7.013, 7.372, 15.23], [3.477, 1.382, 17.842], [2.881, 4.737, 14.918], [8.362, 3.771, 17.137], [5.254, 2.405, 16.598], [0.474, 6.003, 13.867], [3.127, 9.569, 15.468], [9.325, 1.011, 15.162], [2.609, 1.915, 12.971]]}, "run_times": ["melt and quench of 2 cells with the learned potential PET-MAD, 64 runs (158 atoms): 2,806 to 4,915 s each on 4 vCPUs (AMD EPYC, Intel Xeon).", "r²SCAN relaxation, 125 runs (158 atoms): 82 to 870 s each on 16 vCPUs (AMD EPYC, Intel Xeon).", "HSE06 single point, 4 runs (158 atoms): 416 to 994 s each on 16 vCPUs (AMD EPYC, Intel Xeon)."]}